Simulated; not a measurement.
{"material": "amorphous Sc₀.₇Ge₀.₃O₁.₆₅ on GaN", "family": "amorphous insulators on GaN and silicon carbide", "design": {"channel": "GaN", "host": "Sc", "guest": "Ge", "share": 0.3, "nitrogen": 0}, "what": "one cell of amorphous Sc₀.₇Ge₀.₃O₁.₆₅", "formula": "Sc28Ge12O66", "method": "Quenched from the melt with the learned potential PET-MAD, which also gave the vibrations, and relaxed with its cell in r²SCAN (our DFT code). The gap with vibrations is from one snapshot, so its difference from the gap at rest is noisy. A gap is at Γ. It passes over one filled level for every 20 anions, and up to as many empty ones that are spread over fewer than ten atoms. Our DFT code is version 0.2.0, and VASP is version 6.6.1, in our patched build r10. PET-MAD gives forces in two ways, as the gradient of its energy and by a quicker direct prediction, which needn't agree with it. This cell was quenched with the gradient, and the glasses in the method's own check against measurements with the direct forces. The optical permittivity is from r²SCAN in VASP.", "check_against_measurements": {"summary": "Barriers for holes were compared with 18 photoemission values from three groups, mostly of simple oxides on GaN. A change of insulator within one group's values was 0.63 eV off, against 1.03 eV for predicting no change, but among the metal oxides alone it was hardly better than predicting no change. Barriers for electrons failed the same check (1.6 eV off, no better than no change), and oxynitrides, the interface's own dipole and the other properties are unchecked.", "properties": {"barrier for holes": {"bar": "missed, with an error in a change of 0.63 eV, where 0.5 was allowed and predicting no change gives 1.03", "least_change_taken_as_resolved": "0.65 eV"}}, "failed": {"barrier for electrons": "an error in a change of 1.63 eV, against a bar of 0.50 and 1.60 for predicting no change"}}, "known_limit": "Against 12 measured cases on GaN and SiC, ten of this method's conduction edges were within about 0.8 eV, as often high as low. MgO's was about 3 eV too low, and that of an oxide of Al and Ti 1.5 eV too high. So a change in the barrier for electrons between insulators was no better than predicting none.", "caveats": ["By our own rule, a cell is partly crystallised if its cations' strongest Bragg peak is over half a perfect crystal's. Glassy ones have 0.15 to 0.4 of it, and some lie between.", "The hybrid's gaps of these glasses can miss those of real films by about 2 eV either way. Silica's is 9.9 eV against a measured 8.9 (Afanas'ev and Stesmans, 2000), and MgO's barriers on GaN are 2.3 eV for holes and 0.1 for electrons, against a measured 1.2 and 2.8 (Supardan and colleagues, 2019)."], "quench_ps": 14.1, "partly_crystallised": false, "density_g_cm3": 3.776, "optical_permittivity_zz": 3.666, "gap_ev": {"r2scan": 4.064, "hse06": 5.173, "dielectric_dependent_pbe0": 6.144, "dielectric_dependent_pbe0_with_vibrations": 5.717}, "cations": {"Ge": {"anions_around": 4.25, "median_bond_angstrom": 1.764}, "Sc": {"anions_around": 5.679, "median_bond_angstrom": 2.1}}, "largest_force_left_ev_angstrom": 0.038, "structure_from_learned_potential": {"lattice_angstrom": [[11.236, 0.0, 0.0], [0.0, 11.236, 0.0], [0.0, 0.0, 11.236]], "sites_fractional": [["Ge", 0.656, 0.7831, 0.3589], ["O", 0.4396, 0.6755, 0.6071], ["O", 0.9991, 0.893, 0.0859], ["Ge", 0.1049, 0.4708, 0.5167], ["Sc", 0.6776, 0.4489, 0.1032], ["O", 0.7715, 0.6683, 0.0041], ["O", 0.5547, 0.3313, 0.8791], ["Sc", 0.5274, 0.1772, 0.9839], ["O", 0.9957, 0.4271, 0.6202], ["O", 0.8388, 0.4334, 0.4325], ["O", 0.7301, 0.0488, 0.6556], ["O", 0.6501, 0.1109, 0.875], ["O", 0.6771, 0.8458, 0.4982], ["O", 0.2192, 0.6272, 0.0294], ["Sc", 0.8163, 0.4718, 0.6068], ["Ge", 0.9291, 0.7461, 0.6577], ["Sc", 0.2429, 0.2373, 0.9527], ["O", 0.4441, 0.4192, 0.6623], ["Ge", 0.4476, 0.284, 0.2089], ["Sc", 0.5933, 0.9873, 0.7551], ["O", 0.6469, 0.8109, 0.7657], ["Ge", 0.5836, 0.9262, 0.1201], ["Sc", 0.6101, 0.6986, 0.9222], ["Sc", 0.0496, 0.3271, 0.777], ["O", 0.4163, 0.8988, 0.7471], ["O", 0.2469, 0.7356, 0.4362], ["O", 0.5841, 0.2933, 0.1345], ["Sc", 0.1156, 0.4816, 0.0065], ["O", 0.1109, 0.3428, 0.4217], ["O", 0.0099, 0.488, 0.8571], ["O", 0.207, 0.2302, 0.7738], ["O", 0.8213, 0.5147, 0.2149], ["Sc", 0.2379, 0.2235, 0.3843], ["Sc", 0.3039, 0.9984, 0.0731], ["O", 0.2844, 0.4077, 0.9805], ["Sc", 0.7948, 0.9997, 0.4894], ["O", 0.7865, 0.362, 0.9851], ["O", 0.15, 0.0858, 0.0451], ["O", 0.7009, 0.3691, 0.6981], ["Sc", 0.8939, 0.0612, 0.7157], ["Ge", 0.3498, 0.7921, 0.8432], ["O", 0.8743, 0.9992, 0.318], ["Ge", 0.457, 0.5581, 0.3018], ["Sc", 0.3571, 0.8179, 0.3043], ["Sc", 0.109, 0.04, 0.5143], ["Sc", 0.7675, 0.1161, 0.2388], ["O", 0.2622, 0.1502, 0.5351], ["Sc", 0.0412, 0.9498, 0.2707], ["O", 0.8977, 0.8902, 0.6244], ["O", 0.6308, 0.073, 0.1173], ["Sc", 0.1248, 0.8735, 0.7977], ["Sc", 0.6286, 0.6984, 0.6367], ["Ge", 0.3787, 0.534, 0.5778], ["O", 0.6808, 0.5664, 0.5152], ["Sc", 0.1309, 0.7557, 0.0994], ["O", 0.4229, 0.217, 0.3482], ["O", 0.3681, 0.1888, 0.1102], ["O", 0.9007, 0.229, 0.7817], ["O", 0.0753, 0.5578, 0.3875], ["O", 0.2272, 0.5059, 0.6061], ["O", 0.377, 0.1018, 0.9058], ["O", 0.8899, 0.1132, 0.059], ["O", 0.425, 0.6791, 0.9095], ["O", 0.9945, 0.6389, 0.0473], ["O", 0.6067, 0.5763, 0.7779], ["O", 0.0704, 0.8836, 0.4354], ["O", 0.4407, 0.9318, 0.1834], ["O", 0.2455, 0.8693, 0.9433], ["O", 0.4021, 0.9244, 0.4516], ["Sc", 0.9292, 0.2897, 0.0657], ["O", 0.8238, 0.6354, 0.6955], ["O", 0.6623, 0.0865, 0.3939], ["Sc", 0.3226, 0.8248, 0.5855], ["Sc", 0.4935, 0.0814, 0.4643], ["O", 0.1961, 0.9637, 0.66], ["O", 0.5179, 0.7116, 0.3602], ["O", 0.7813, 0.6887, 0.3397], ["O", 0.8629, 0.2662, 0.2371], ["O", 0.0253, 0.6807, 0.5561], ["O", 0.3958, 0.4937, 0.4296], ["O", 0.6824, 0.8479, 0.2167], ["O", 0.0435, 0.4054, 0.1511], ["O", 0.2197, 0.8837, 0.1976], ["O", 0.9936, 0.7538, 0.8024], ["Ge", 0.5647, 0.4287, 0.7583], ["Sc", 0.3778, 0.5501, 0.0441], ["O", 0.0067, 0.0021, 0.8536], ["O", 0.6058, 0.4962, 0.2853], ["O", 0.5612, 0.5555, 0.0382], ["O", 0.3933, 0.4311, 0.2074], ["Sc", 0.8647, 0.6853, 0.1591], ["O", 0.373, 0.6533, 0.2092], ["Sc", 0.7386, 0.262, 0.8422], ["Ge", 0.0071, 0.028, 0.0072], ["Sc", 0.3192, 0.1034, 0.7097], ["Ge", 0.7385, 0.5344, 0.3655], ["O", 0.0716, 0.2932, 0.9541], ["O", 0.1319, 0.094, 0.338], ["O", 0.0277, 0.7462, 0.2626], ["O", 0.5687, 0.866, 0.9813], ["Ge", 0.0885, 0.7223, 0.4123], ["O", 0.2409, 0.7455, 0.7393], ["O", 0.4856, 0.0952, 0.639], ["Sc", 0.9677, 0.3954, 0.3046], ["Sc", 0.9068, 0.6227, 0.8912], ["O", 0.9508, 0.1003, 0.556]]}, "structure_after_r2scan": {"lattice_angstrom": [[11.279, -0.539, 0.115], [-0.539, 11.138, 0.238], [0.115, 0.238, 11.186]], "sites_fractional": [["Ge", 0.6601, 0.7911, 0.3574], ["O", 0.4311, 0.6693, 0.6079], ["O", 0.9855, 0.8787, 0.0984], ["Ge", 0.1047, 0.4474, 0.509], ["Sc", 0.6866, 0.4705, 0.0865], ["O", 0.7725, 0.6485, 0.9985], ["O", 0.5593, 0.3345, 0.8787], ["Sc", 0.5249, 0.1836, 0.9844], ["O", 0.9867, 0.4091, 0.6116], ["O", 0.8267, 0.4364, 0.422], ["O", 0.7382, 0.0536, 0.6586], ["O", 0.6414, 0.1192, 0.8717], ["O", 0.6912, 0.8424, 0.498], ["O", 0.225, 0.6291, 0.0398], ["Sc", 0.8278, 0.4904, 0.5904], ["Ge", 0.9151, 0.7461, 0.6583], ["Sc", 0.2409, 0.2386, 0.9542], ["O", 0.4393, 0.4065, 0.6636], ["Ge", 0.4548, 0.2863, 0.2068], ["Sc", 0.5925, 0.9915, 0.7544], ["O", 0.6397, 0.8153, 0.7562], ["Ge", 0.5874, 0.9347, 0.1126], ["Sc", 0.6152, 0.7032, 0.918], ["Sc", 0.0594, 0.3277, 0.7724], ["O", 0.4153, 0.9008, 0.7552], ["O", 0.2363, 0.7364, 0.4503], ["O", 0.5846, 0.3095, 0.1218], ["Sc", 0.1227, 0.4827, 0.9954], ["O", 0.1079, 0.3325, 0.4068], ["O", 0.0261, 0.486, 0.8445], ["O", 0.2086, 0.2287, 0.7773], ["O", 0.822, 0.5207, 0.21], ["Sc", 0.2506, 0.2354, 0.3838], ["Sc", 0.3004, 0.0032, 0.0767], ["O", 0.2872, 0.4134, 0.9793], ["Sc", 0.8082, 0.0068, 0.4962], ["O", 0.799, 0.3868, 0.9662], ["O", 0.1432, 0.0779, 0.0545], ["O", 0.7013, 0.3849, 0.6901], ["Sc", 0.8973, 0.0617, 0.7273], ["Ge", 0.3416, 0.7915, 0.8564], ["O", 0.8892, 0.0037, 0.3282], ["Ge", 0.4556, 0.5535, 0.3078], ["Sc", 0.3579, 0.8122, 0.3085], ["Sc", 0.1138, 0.037, 0.5197], ["Sc", 0.7705, 0.0973, 0.2395], ["O", 0.2615, 0.1636, 0.5408], ["Sc", 0.049, 0.9471, 0.2763], ["O", 0.9017, 0.895, 0.6322], ["O", 0.6231, 0.0894, 0.116], ["Sc", 0.122, 0.8687, 0.803], ["Sc", 0.6245, 0.6992, 0.6328], ["Ge", 0.3711, 0.5212, 0.5852], ["O", 0.6903, 0.5807, 0.5056], ["Sc", 0.1369, 0.7505, 0.1031], ["O", 0.4361, 0.2127, 0.3485], ["O", 0.3677, 0.1876, 0.1137], ["O", 0.9019, 0.2264, 0.7963], ["O", 0.0776, 0.552, 0.3937], ["O", 0.2176, 0.4804, 0.6137], ["O", 0.3698, 0.1045, 0.9088], ["O", 0.8872, 0.1006, 0.0624], ["O", 0.4298, 0.7, 0.9299], ["O", 0.9996, 0.6411, 0.0316], ["O", 0.5844, 0.5797, 0.7781], ["O", 0.0671, 0.8756, 0.4418], ["O", 0.437, 0.9127, 0.1551], ["O", 0.2364, 0.866, 0.9517], ["O", 0.4134, 0.9207, 0.4503], ["Sc", 0.922, 0.2876, 0.0546], ["O", 0.8056, 0.6307, 0.7101], ["O", 0.6784, 0.0889, 0.402], ["Sc", 0.3249, 0.8212, 0.593], ["Sc", 0.5095, 0.0859, 0.4619], ["O", 0.2031, 0.959, 0.6616], ["O", 0.5186, 0.712, 0.3613], ["O", 0.7692, 0.7018, 0.3062], ["O", 0.8542, 0.2625, 0.2265], ["O", 0.9679, 0.6661, 0.5391], ["O", 0.3844, 0.4821, 0.4367], ["O", 0.676, 0.8984, 0.2368], ["O", 0.031, 0.4121, 0.1387], ["O", 0.2201, 0.882, 0.208], ["O", 0.9932, 0.7394, 0.7926], ["Ge", 0.5645, 0.4289, 0.7522], ["Sc", 0.378, 0.5536, 0.0563], ["O", 0.0046, 0.9893, 0.8612], ["O", 0.5988, 0.4973, 0.2845], ["O", 0.5559, 0.5623, 0.0415], ["O", 0.3854, 0.4207, 0.2174], ["Sc", 0.8759, 0.6972, 0.1415], ["O", 0.367, 0.6455, 0.2226], ["Sc", 0.7408, 0.2724, 0.8302], ["Ge", 0.9992, 0.0176, 0.0139], ["Sc", 0.3229, 0.1141, 0.7077], ["Ge", 0.7361, 0.542, 0.355], ["O", 0.0746, 0.2903, 0.9544], ["O", 0.15, 0.0916, 0.3424], ["O", 0.027, 0.7347, 0.2661], ["O", 0.6262, 0.8683, 0.9862], ["Ge", 0.0781, 0.715, 0.4177], ["O", 0.2352, 0.7383, 0.7533], ["O", 0.49, 0.1003, 0.6361], ["Sc", 0.9556, 0.3973, 0.2953], ["Sc", 0.9033, 0.5918, 0.8879], ["O", 0.9684, 0.1079, 0.5692]]}, "run_times": ["r²SCAN and HSE06 on the channel's crystal in our DFT code (4 atoms): 11 s on 16 vCPUs (Intel Xeon).", "melt and quench of the insulator on the channel with PET-MAD, 10 runs (291 atoms): 584 to 1,786 s each on 16 vCPUs (AMD EPYC, Intel Xeon).", "r²SCAN relaxation of the stack in our DFT code, 10 runs (381 atoms): 307 to 1,155 s each on 16 vCPUs (AMD EPYC, Intel Xeon).", "melt, quench and vibrations of the glass with PET-MAD, on its energy's gradient, 6 runs (106 atoms): 1,898 to 2,039 s each on 4 vCPUs (Intel Xeon).", "r²SCAN relaxation of the glass in our DFT code, 6 runs (106 atoms): 82 to 439 s each on 16 vCPUs (AMD EPYC, Intel Xeon).", "levels of the glass in our DFT code, once with HSE06 and twice with dielectric-dependent PBE0, 6 runs (106 atoms): 252 to 472 s each on 16 vCPUs (AMD EPYC, Intel Xeon)."]}